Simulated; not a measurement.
{"formula": "CrAu3", "space_group": "I4/mmm", "property": "plasma frequency and Fermi velocity", "method": {"name": "r²SCAN", "program": "The DFT code and BoltzTraP2 26.3.1", "known_error": "In our tests on 28 metals, its plasma frequencies missed the measured ones by 13% in the median and were mostly too high, most of all in the magnets Fe and FeSn, at 1.7 and 2.6 times the measured."}, "notes": ["BoltzTraP2 interpolated the bands from 1224 irreducible k-points. The sums over the Fermi surface are at 300 K, without spin–orbit coupling. The plasma frequency is Drude's, unscreened. All electrons are taken to have one mean free path λ, which isn't calculated. Correlations that make electrons heavier are left out.", "These are the figures of the magnetic order that is given, and can change much with that order.", "The remaining notes are on the crystal's structure and ground state.", "r²SCAN puts the magnetic metals Cr, Fe and Co too low in energy beside many of their compounds, so one that has been made can seem unstable, most of all where that element is among its competing phases.", "r²SCAN can give a metal moments that are too large, or that the real one lacks, and can choose the wrong order."], "structure": {"cell": {"a": 4.119, "c": 16.017}, "sites": [["Cr", "4e", 0, 0, 0.1268], ["Au", "4c", 0, 0.5, 0], ["Au", "4d", 0, 0.5, 0.25], ["Au", "4e", 0, 0, 0.3759]], "relaxed_in": "r²SCAN", "starting_structure": "a calculated one from the Alexandria database"}, "values": {"plasma_frequency_eV": 4.16, "rms_fermi_velocity_1e5_m_per_s": 7.79, "resistivity_times_mean_free_path_1e-16_ohm_m2": 23.3, "lowest_plasma_frequency_eV": 3.12, "highest_plasma_frequency_eV": 4.6, "resistivity_times_mean_free_path_along_best_axis_1e-16_ohm_m2": 19.0, "resistivity_times_mean_free_path_along_worst_axis_1e-16_ohm_m2": 41.7}, "ground_state": {"method": "r²SCAN", "program": "dft", "energy_above_hull_meV_per_atom": 5, "magnetic_order": "antiferromagnetic"}, "notes_on_the_results": {"notes": ["The plasma frequency is 4.60 eV in the ab plane and 3.12 along c, with a root mean square of 4.16. On their own k-mesh, these sums have 0.19 states per eV and atom at the Fermi level.", "The resistivity times λ is 19.0 × 10⁻¹⁶ Ω m² in the ab plane and 41.7 along c, with a harmonic mean of 23.3."]}, "run_times": {"this_property": ["r²SCAN single point with band energies, 13 runs (16 atoms, 324 k-points, spin-polarised): from 21 s (bands at 40 k-points) to 67 s (bands at 320 k-points) on 16 vCPUs (AMD EPYC), summing to 11 min.", "BoltzTraP2, band interpolation and Boltzmann transport, 5 runs (16 atoms, 24 bands): from 9 s (40 irreducible k-points) to 23 s (1,224 irreducible k-points) on 4 vCPUs (AMD EPYC), summing to 70 s.", "Together these used 3.1 vCPU-hours."]}}